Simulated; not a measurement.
{"formula": "Ra(OH)Br·2H2O", "space_group": "P4/nmm", "property": "refractive index and optical absorption", "method": {"name": "r²SCAN+rVV10 by independent particles, moved to HSE06's gap, without excitons, local fields, phonons or spin–orbit coupling", "program": "dft", "known_error": "In our tests on 54 crystals with direct gaps over 1.2 eV, it missed the refractive index measured below the gap by 3% on average, while Abbe numbers were about a quarter too high, and absorption near the edge was often only half the measured."}, "notes": ["Local fields would lower the index and the absorption most for light polarised perpendicular to its layers. In our tests on four layered semiconductors, that index less the one within the layers was 0.2 to 0.6 too high, so a large birefringence may be half the real one, and a small one many times too small or of the wrong sign.", "The onsets share the error of HSE06's gap. In our tests on 19 crystals other than halides to which it gave over 6 eV, HSE06 missed the measured gap, mostly an edge of absorption, by 0.65 eV on average, and was usually too narrow.", "The remaining notes are on the crystal's structure and ground state.", "Nearly all the compounds of Ra from which the hull is built are copies of like elements' compounds, so a missing competing phase is likelier than usual.", "The gap in r²SCAN+rVV10 is typically 20 to 30% too narrow, by our tests."], "caution": "Some of these results are doubtful; see the notes after them.", "structure": {"origin_choice": 2, "cell": {"a": 4.634, "c": 11.744}, "sites": [["Ra", "2c", 0.25, 0.25, 0.1955], ["O", "2c", 0.25, 0.25, 0.5611], ["O", "4f", 0.75, 0.25, 0.3369], ["H", "2c", 0.25, 0.25, 0.4792], ["H", "8i", 0.25, 0.5726, 0.6135], ["Br", "2c", 0.25, 0.25, 0.9001]], "relaxed_in": "r²SCAN+rVV10", "starting_structure": "a guess, made by putting other elements into another crystal's structure, with its cell estimated from like compounds, by learned potentials and a fit to DFT's volumes"}, "values": {"refractive_index_at_long_wavelengths": 1.69, "electronic_permittivity": 2.87, "refractive_index_at_589_nm": 1.71, "refractive_index_at_589_nm_by_polarisation": {"across c": 1.72, "along c": 1.69}, "birefringence_at_long_wavelengths": 0.028, "birefringence_at_589_nm": 0.031, "abbe_number": 52, "onset_of_direct_absorption_at_1_per_μm_eV": 6.27, "onset_above_band_gap_eV": 0.09, "onset_of_direct_absorption_at_10_per_μm_eV": 7.18, "direct_absorption_at_589_nm_per_μm": 0, "efficiency_of_an_ideal_solar_cell_0.5_μm_thick_by_direct_absorption_percent": 0.0}, "ground_state": {"method": "r²SCAN+rVV10", "program": "dft", "energy_above_hull_meV_per_atom": 0, "magnetic_order": "none"}, "notes_on_the_results": {"notes": ["Every transition is moved up by 0.96 eV, which makes the least direct gap 6.18 eV, as in HSE06. That is also its band gap.", "The transition across r²SCAN+rVV10's least direct gap, at Γ, is allowed: its Kane energy 2|p|²/m is 2.39 eV, as a mean over polarisations (3.6 across c and 0.00 along c). That is summed over the 2 transitions within about 0.03 eV of the lowest.", "Some polarisation reaches 1 per μm at 6.22 eV, and at 6.53 eV all of them do, a spread of 0.31 eV. By axis, it is first reached at 6.22 eV across c and 6.53 eV along c.", "Up to 13 eV, the mean ε₂, smoothed by 0.1 eV, has peaks of 4.8 at 8.6 eV, 4.6 at 9.7 eV and 2.3 at 12.2 eV.", "Spin–orbit coupling, which is left out, narrows the least direct gap by 0.23 eV, and may move the onsets by as much."]}, "run_times": {"this_property": ["HSE06 single point with band energies (20 atoms, 18 k-points, bands at 4 k-points): 17 s on 16 vCPUs (Intel Xeon).", "r²SCAN+rVV10 single point with independent-particle optics, 2 runs (20 atoms, 72 k-points): 73 s (1 k-point for the optics, 47 empty bands) and 4.1 min (67 empty bands, k·p interpolation between the k-points) on 4 vCPUs (Intel Xeon).", "Together these used 26 vCPU-minutes."]}}